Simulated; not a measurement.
{"formula": "Cr2GeO4F2", "space_group": "Pnma", "property": "refractive index and optical absorption", "method": {"name": "r²SCAN+U by independent particles, moved to HSE06's gap, without excitons, local fields, phonons or spin–orbit coupling", "program": "dft", "known_error": "We have no test on magnets, and in our tests on 54 other crystals with direct gaps over 1.2 eV, it missed the refractive index measured below the gap by 3% on average."}, "notes": ["In a magnet one shift for all transitions is crude, and those within an ion's own shell, which colour many such crystals, are missing.", "The onsets share the error of HSE06's gap. In our tests on 44 magnetic insulators of 3d metals, HSE06 missed the measured gap, mostly an edge of absorption, by 0.7 eV on average, and was usually too wide.", "Coordinates of k are in the reciprocal axes of the conventional cell.", "The remaining notes are on the crystal's structure and ground state.", "In our tests on oxides, the gap in r²SCAN with a U missed measured ones by 0.5 eV on average, and was about as often too wide as too narrow.", "r²SCAN+U can choose the wrong magnetic order, or give one to a crystal that really has none."], "structure": {"cell": {"a": 9.257, "b": 8.767, "c": 4.871}, "sites": [["Cr", "8d", 0.1304, 0.0828, 0.0928], ["Ge", "4c", 0.4404, 0.25, 0.9013], ["O", "4c", 0.0265, 0.25, 0.2768], ["O", "4c", 0.2512, 0.25, 0.9467], ["O", "8d", 0.0057, 0.586, 0.2197], ["F", "8d", 0.2467, 0.5667, 0.9086]], "relaxed_in": "r²SCAN+U (U = 1 eV on Cr)", "starting_structure": "a guess, made by putting other elements into another crystal's structure, and relaxing or resizing it with learned potentials"}, "values": {"refractive_index_at_long_wavelengths": 1.84, "electronic_permittivity": 3.4, "refractive_index_at_589_nm": 1.87, "refractive_index_at_589_nm_by_polarisation": {"along a": 1.87, "along b": 1.91, "along c": 1.84}, "birefringence_at_long_wavelengths": 0.06, "birefringence_at_589_nm": 0.065, "abbe_number": 41, "onset_of_direct_absorption_at_1_per_μm_eV": 5.15, "onset_above_band_gap_eV": 0.09, "onset_of_direct_absorption_at_10_per_μm_eV": 5.55, "direct_absorption_at_589_nm_per_μm": 0, "efficiency_of_an_ideal_solar_cell_0.5_μm_thick_by_direct_absorption_percent": 0.0}, "ground_state": {"method": "r²SCAN+U", "program": "dft", "energy_above_hull_meV_per_atom": 0, "magnetic_order": "antiferromagnetic"}, "notes_on_the_results": {"notes": ["Every transition is moved up by 1.61 eV, which makes the least direct gap 5.12 eV, as in HSE06. The band gap in HSE06 is 5.06 eV, and without phonons nothing is absorbed between the two.", "The transition across r²SCAN+U's least direct gap, at a point near k = (0, 0, 0.39), is weak: its Kane energy 2|p|²/m is 0.04 eV, as a mean over polarisations (0.04 along a, 0.06 along b and 0.01 along c). That is summed over the 2 transitions within about 0.03 eV of the lowest. The first transition at that point whose mean Kane energy is 1 eV or more lies 2.60 eV higher.", "Up to 12 eV, the mean ε₂, smoothed by 0.1 eV, has peaks of 0.89 at 5.7 eV and 5.1 at 8.3 eV."]}, "run_times": {"this_property": ["HSE06 single point with band energies (36 atoms, 16 k-points, bands at 6 k-points, spin-polarised): 88 s on 16 vCPUs (AMD EPYC).", "r²SCAN+U single point with independent-particle optics (36 atoms, 108 k-points, 293 bands, k·p interpolation between the k-points, spin-polarised): 3.6 min on 16 vCPUs (AMD EPYC).", "r²SCAN+U single point with independent-particle optics (36 atoms, 108 k-points, 1 k-point for the optics, 97 empty bands, spin-polarised): 2.0 min on 16 vCPUs (AMD EPYC).", "Together these used 1.9 vCPU-hours."]}}